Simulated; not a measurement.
{"formula": "MgAu5Zn6", "space_group": "Immm", "property": "relaxed structure and formation energy", "method": {"name": "r²SCAN", "program": "dft", "known_error": "On alloys and other crystals with few anions or none in our tests, it missed measured formation enthalpies by 0.05 eV per atom and volumes by 1.5% on average. Its competing phases and elements may have used any of our builds. Put on one zero, their energies agreed within 0.13 meV per atom in nine of ten, but about one magnetic run in fifty ended in another state."}, "notes": ["A learned potential took the relaxation's first steps, and DFT finished it. No distortion of lower symmetry was looked for, except any that an order of spins or orbitals brings, so the crystal may be unstable against one.", "The values with spin–orbit coupling rest on a further run, with no atom moved. All the others leave it out.", "The hull is built from a list of measured and predicted phases of these elements, in the same method. Most of those were relaxed by a learned potential and then loosely by DFT, which in a few left the potential's cell as it was.", "In our tests the cohesive energies of 22 transition metals missed by 0.4 eV per atom on average, and a compound carries its elements' errors in proportion.", "The states at the Fermi level are averaged over about 0.1 eV.", "A label such as Au1 counts that element's sites, in the structure's order.", "The formation energy is relative to hcp Mg, fcc Au and hcp Zn.", "Our list of phases has no other structure of this formula, so none was compared."], "values": {"formation_energy_eV_per_atom": -0.237, "energy_above_hull_meV_per_atom": 44, "cohesive_energy_eV_per_atom": 2.54, "band_gap_eV": 0.0, "states_at_fermi_level_per_eV_per_atom": 0.22, "unenhanced_sommerfeld_coefficient_mJ_per_K2_per_mol_of_atoms": 0.51, "density_g_per_cm3": 12.29, "volume_Å3_per_atom": 15.79, "magnetic_order": "none", "formation_energy_with_spin_orbit_eV_per_atom": -0.246, "band_gap_with_spin_orbit_eV": 0.0, "states_at_fermi_level_with_spin_orbit_per_eV_per_atom": 0.22, "dimensions_of_bonding": 3, "is_polar": false, "nearest_neighbours_Å": {"Au–Zn": 2.66, "Mg–Au": 2.85}, "neighbours": {"Mg": "4 Au at 2.85 Å and 8 Zn (4 at 2.85 and 4 at 2.86 Å) [cuboctahedron]", "Au1": "8 Zn (4 at 2.66 and 4 at 2.72 Å) and 4 Au at 3.12 Å", "Au2": "8 Zn (2 at 2.66, 4 at 2.69 and 2 at 2.77 Å) and 4 Au (2 at 3.06 and 2 at 3.12 Å)", "Au3": "8 Zn (2 at 2.69, 2 at 2.82 and 4 at 2.84 Å), 2 Mg at 2.85 Å and 2 Au at 3.06 Å", "Zn1": "6 Au (2 at 2.66, 2 at 2.69 and 2 at 2.77 Å), 2 Mg at 2.86 Å and 5 Zn (4 at 3.05 and 1 at 3.16 Å)", "Zn2": "7 Au at 2.66 to 2.84 Å, 1 Mg at 2.85 Å and 4 Zn (2 at 2.94 and 2 at 3.05 Å)"}, "lowest_mixture_of_other_formulas": [{"formula": "Au2Zn3", "space_group": "Cmcm", "share_of_atoms": 0.556, "formation_energy_eV_per_atom": -0.211, "structure_is_from": "Alexandria"}, {"formula": "MgAu2Zn", "space_group": "P6_3/mmc", "share_of_atoms": 0.333, "formation_energy_eV_per_atom": -0.431, "structure_is_from": "OQMD"}, {"formula": "AuZn3", "space_group": "Pm-3n", "share_of_atoms": 0.111, "formation_energy_eV_per_atom": -0.18, "structure_is_from": "the Materials Project"}], "energy_above_that_mixture_meV_per_atom": 44}, "structure": {"cell": {"a": 4.269, "b": 6.978, "c": 12.716}, "sites": [["Mg", "2a", 0, 0, 0], ["Au", "2d", 0.5, 0, 0.5], ["Au", "4i", 0, 0, 0.3207], ["Au", "4j", 0.5, 0, 0.1487], ["Zn", "4h", 0, 0.2264, 0.5], ["Zn", "8l", 0, 0.265, 0.1708]], "relaxed_in": "r²SCAN", "before_relaxation": {"source": "a calculated one from the Alexandria database", "space_group": "Immm", "cell": {"a": 4.271, "b": 7.23, "c": 12.759}, "sites": [["Mg", "2a", 0, 0, 0], ["Au", "2d", 0.5, 0, 0.5], ["Au", "4i", 0, 0, 0.3221], ["Au", "4j", 0.5, 0, 0.1491], ["Zn", "4h", 0, 0.229, 0.5], ["Zn", "8l", 0, 0.2629, 0.1705]]}}, "notes_on_the_results": {"notes": ["No lower state came from starting with parallel spins."]}, "run_times": {"relaxation_and_ground_state": ["The learned potential PET-MAD, first guess at the structure, which DFT may not use (12 atoms): 11 s on 4 vCPUs (AMD EPYC).", "r²SCAN single point, 4 runs (12 atoms): from 10 s (192 k-points, light settings) to 21 s (192 k-points, spin-polarised, light settings) on 4 vCPUs (AMD EPYC), summing to 67 s.", "r²SCAN single point (12 atoms, 480 k-points): 14 s on 16 vCPUs (AMD EPYC).", "r²SCAN relaxation, 2 runs (12 atoms): 17 s (243 k-points, 10 steps) and 24 s (480 k-points, 8 steps) on 16 vCPUs (AMD EPYC).", "r²SCAN single point with band energies (12 atoms, 243 k-points, bands at 193 k-points): 15 s on 16 vCPUs (AMD EPYC).", "r²SCAN single point with density of states (12 atoms, 135 k-points, 1,080-point k-mesh for the density of states): 15 s on 16 vCPUs (AMD EPYC).", "r²SCAN+SOC single point with density of states (12 atoms, 135 k-points, 1,080-point k-mesh for the density of states): 40 s on 16 vCPUs (AMD EPYC).", "Together these used 39 vCPU-minutes."]}}